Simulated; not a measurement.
{"formula": "Fr3Ni2F7", "space_group": "I4/mmm", "property": "magnetic ground state among collinear orders", "method": {"name": "r²SCAN+U (U = 2.4 eV on Ni)", "program": "dft", "known_error": "On oxides and halides with a U in our tests, it told rightly whether a magnet has a net moment or is an antiferromagnet in 158 of 184, missed measured ordered moments by 0.3 μB on average, and gave an order to 10 of 11 that really have none."}, "notes": ["The moments are spins alone, and a site's is that within a sphere whose radius is about 0.4 of its atom's shortest bond.", "A label such as F2 counts that element's sites, in the structure's order.", "The values with spin–orbit coupling rest on a further run, with no atom moved and the spins started along c. All the others leave it out.", "Nearly all the compounds of Fr from which the hull is built are copies of like elements' compounds, so a missing competing phase is likelier than usual.", "In our tests on five chlorides and bromides, the gap in r²SCAN with a U was up to 1.5 eV too narrow. We have tested no fluoride, whose gap may be several eV too narrow.", "With spin–orbit coupling a gap in r²SCAN+U is usually too narrow, so it needn't be nearer the real one than the gap without."], "caution": "Some of these results are doubtful; see the notes after them.", "structure": {"cell": {"a": 4.25, "c": 23.717}, "sites": [["Fr", "2a", 0, 0, 0], ["Fr", "4e", 0, 0, 0.1853], ["Ni", "4e", 0, 0, 0.4115], ["F", "2b", 0, 0, 0.5], ["F", "4e", 0, 0, 0.3288], ["F", "8g", 0, 0.5, 0.0916]], "relaxed_in": "r²SCAN+U (U = 2.4 eV on Ni)", "starting_structure": "a guess, made by putting other elements into another crystal's structure, with its cell estimated from like compounds, by learned potentials and a fit to DFT's volumes"}, "values": {"magnetic_order": "antiferromagnetic", "kind_of_order_is_decided_in_this_method": true, "net_moment_μB_per_formula_unit": 0.0, "site_moments_μB": {"Ni": [1.73, -1.73], "F2": [0.03, -0.03]}, "with_spin_orbit": {"sizes_of_spin_moments_μB": {"Ni": 1.73}}, "without_it_on_the_same_k_points": {"sizes_of_spin_moments_μB": {"Ni": 1.73}}, "list_of_orders": [{"order": "the ground state's order (spins opposed in all of the Ni–Ni pairs at 4.20 Å, all at 4.25 Å and half at 8.23 Å)", "energy_meV_per_magnetic_atom": -38}, {"order": "spins opposed in none of the Ni–Ni pairs at 4.20 Å, all at 4.25 Å and half at 8.23 Å", "energy_meV_per_magnetic_atom": -32}, {"order": "spins opposed in all of the Ni–Ni pairs at 4.20 Å, half at 4.25 Å and half at 8.23 Å", "energy_meV_per_magnetic_atom": -23}, {"order": "spins opposed in none of the Ni–Ni pairs at 4.20 Å, half at 4.25 Å and half at 8.23 Å", "energy_meV_per_magnetic_atom": -16.5}, {"order": "parallel spins", "energy_meV_per_magnetic_atom": 0}]}, "ground_state": {"method": "r²SCAN+U", "program": "dft", "energy_above_hull_meV_per_atom": 51}, "notes_on_the_results": {"notes": ["By their coarse meshes of k-points, the list's energies can be several meV off.", "Spins are opposed in all of the Ni–Ni pairs at 4.20 Å and in all at 4.25 Å. The pairs that F bridges at over 140° are Ni–F–Ni at 4.20 Å (180°) and 4.25 Å (176°), all opposed.", "This is the lowest state found from nine collinear starts. The list's distances and energies, per Ni, are from rougher runs with fewer k-points, on the structure relaxed from parallel spins. With the full k-points, and relaxed only where that promised a gain, this state lies 38 meV per Ni below parallel spins. Relaxing this order promised next to no gain, so its structure is the one to which the parallel start relaxed. The list leaves out further states, from −6.7 up.", "The ground state's band edges weren't searched for again with spin–orbit coupling, so its gap with that may be too wide."]}}